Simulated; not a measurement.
{"formula": "LaIr3B2", "space_group": "P6/mmm", "property": "surface energy and work function", "of": {"face": "(0 0 0 1)", "termination": "half a plane of Ir, with LaB2 at 1.55 Å beneath it as cut"}, "method": {"name": "r²SCAN on a slab", "program": "dft", "known_error": "In our r²SCAN tests, work functions were 0.2 eV too low on average and up to 0.7 (37 faces of 16 crystals), and five elements' mean surface energies within 21% of measurement; compounds' are untested."}, "notes": ["The surface stress is rough: in our test on one face of a metal, it went from 0.8 to 1.9 N/m with the mesh and the thickness.", "The cut leaves half of one plane on each side, and a face that ends in a whole plane can have very different values.", "The cut breaks 26.1 Ir–Ir (2.78 to 3.10 Å), 22.4 Ir–B (2.23 Å), 22.4 La–Ir (3.19 Å) and 3.7 La–La (3.10 Å) bonds per nm², for the two new faces together.", "The slab is bare and stoichiometric. A learned potential (PET-OMat) chose its cut and starting positions, from which r²SCAN relaxed it. A reconstruction may have been missed, and no other thickness was tried.", "The values leave out spin–orbit coupling."], "structure": {"cell": {"a": 5.567, "c": 3.104}, "sites": [["La", "1a", 0, 0, 0], ["Ir", "3g", 0.5, 0, 0.5], ["B", "2c", "1/3", "2/3", 0]], "relaxed_in": "r²SCAN", "starting_structure": "a measured one from the Crystallography Open Database", "slab": {"atoms": 60, "thickness_A": 15.5, "surface_cell": {"a": 5.57, "b": 9.64, "gamma": 90.0}}}, "values": {"surface_energy_J_per_m2": 1.77, "work_function_eV": 4.25, "tensile_surface_stress_averaged_over_directions_N_per_m": -1.5, "outer_atoms_move_out_from_slab_middle_A": {"Ir": -0.52}}, "ground_state": {"method": "r²SCAN", "program": "dft", "energy_above_hull_meV_per_atom": 41, "magnetic_order": "none"}, "notes_on_the_results": {"notes": ["Another cut of this face gives 1.79 J/m², as the mean of its two sides."]}, "run_times": {"this_property": ["The learned potential PET-OMat, first guess at the structure, which DFT may not use (6 atoms): 8 s on 4 vCPUs (Intel Xeon).", "The learned potential PET-OMat, screening and relaxations of candidate slabs, 3 runs (at most 112 atoms): from 31 s (1 face) to 3.3 min (11 faces) on 16 vCPUs, summing to 4.9 min.", "r²SCAN relaxation in a fixed cell, 6 runs (cell with vacuum): from 24 s (18 atoms, 84 k-points, 5 steps) to 2.1 min (60 atoms, 24 k-points, 6 steps) on 16 vCPUs (AMD EPYC), summing to 8.0 min.", "r²SCAN single point, 8 runs: from 16 s (12 atoms, 1,260 k-points) to 2.1 min (60 atoms, 60 k-points, cell with vacuum) on 16 vCPUs (AMD EPYC), summing to 8.5 min.", "r²SCAN single point, 3 runs: from 37 s (6 atoms, 2,500 k-points) to 71 s (12 atoms, 1,260 k-points) on 4 vCPUs (AMD EPYC), summing to 2.5 min.", "Together these used 5.9 vCPU-hours.", "These runs were for 6 cuts of its faces together."]}}